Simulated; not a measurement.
{"formula": "RuB", "space_group": "Immm", "property": "phonon spectrum", "method": {"name": "harmonic phonons by finite displacements in r²SCAN", "program": "The DFT code for the forces and phonopy 4.13 for the interpolation, with our own scripts for the force constants and sums", "known_error": "In our tests on crystals that r²SCAN makes metals without moments, the entropy at 298 K was typically 2% from the measured one and at worst 13% too low (13 crystals), the highest optical frequency at Γ, without any longitudinal shift, typically 4% and at worst 14% (14), and the zone's boundary wasn't tested."}, "notes": ["The force constants are from frozen waves at 12 distinct wavevectors, on a superlattice that is at least 11 Å across.", "The electrons are smeared by 0.15 eV, which weakens any anomaly that comes from the Fermi surface.", "The sums over the modes are given whether or not the crystal survives to each temperature, and leave out anharmonicity, thermal expansion and the electrons' part.", "The k-points can move a metal's low modes far: in our tests a denser mesh raised one by half in one metal, and made a large imaginary one real in another.", "An instability that the Fermi surface causes between the calculated wavevectors could be missed, as could a weak one to a uniform strain.", "The Debye temperature is that of a Debye spectrum with the same mean frequency, and can lie far from the usual one, which rests on the sound waves.", "The dispersion's lines are in the reciprocal axes of the conventional cell, and run from Γ up to the wave that doubles the primitive cell. A point with * is interpolated, which is least sure for the lowest branches, and can make a real mode imaginary.", "Wavevectors q are in the reciprocal axes of the conventional cell."], "values": {"has_imaginary_modes": false, "highest_frequency_cm-1": 857, "optical_frequencies_at_gamma_cm-1": [207, 262, 292, 485, 486, 508, 520, 556, 797], "frequencies_at_zone_boundary_cm-1": {"q = (0, 1/2, 1/2)": [128, 172, 177, 195, 238, 264, 440, 465, 513, 561, 629, 789], "q = (0, 0, 1)": [155, 155, 157, 184, 270, 303, 386, 438, 505, 539, 690, 857], "q = (1/2, 1/2, 0)": [168, 174, 206, 250, 277, 279, 454, 495, 552, 562, 636, 756], "q = (1/2, 0, 1/2)": [197, 206, 228, 242, 256, 266, 438, 491, 509, 539, 623, 787]}, "dispersion_cm-1": {"(ζ, 0, 0)": {"ζ = 0": [0, 0, 0, 207, 262, 292, 485, 486, 508, 520, 556, 797], "ζ = 1/4*": [94, 111, 167, 231, 254, 293, 445, 515, 520, 544, 566, 789], "ζ = 1/2": [165, 200, 235, 237, 238, 293, 416, 515, 530, 563, 569, 801], "ζ = 3/4*": [175, 191, 201, 212, 250, 298, 393, 485, 505, 534, 646, 826], "ζ = 1": [155, 155, 157, 184, 270, 303, 386, 438, 505, 539, 690, 857]}, "(0, ζ, 0)": {"ζ = 0": [0, 0, 0, 207, 262, 292, 485, 486, 508, 520, 556, 797], "ζ = 1/4*": [67, 69, 128, 201, 248, 284, 473, 505, 507, 534, 575, 786], "ζ = 1/2": [116, 129, 186, 214, 216, 282, 444, 470, 516, 566, 620, 799], "ζ = 3/4*": [144, 166, 170, 175, 258, 297, 406, 446, 526, 531, 668, 842], "ζ = 1": [155, 155, 157, 184, 270, 303, 386, 438, 505, 539, 690, 857]}, "(0, 0, ζ)": {"ζ = 0": [0, 0, 0, 207, 262, 292, 485, 486, 508, 520, 556, 797], "ζ = 1/4*": [44, 58, 122, 203, 261, 285, 470, 487, 509, 550, 556, 801], "ζ = 1/2": [87, 108, 192, 214, 261, 262, 436, 480, 493, 552, 626, 819], "ζ = 3/4*": [126, 142, 177, 209, 267, 283, 401, 451, 501, 544, 676, 844], "ζ = 1": [155, 155, 157, 184, 270, 303, 386, 438, 505, 539, 690, 857]}}, "density_of_states": {"bin_width_cm-1": 50, "percent_of_modes": [0, 1, 5, 15, 17, 12, 0, 0, 6, 9, 13, 7, 6, 1, 0, 6, 2, 0]}, "mean_frequency_cm-1": 389, "mean_frequency_by_element_cm-1": {"Ru": 221, "B": 556}, "debye_temperature_of_the_mean_frequency_K": 746, "widest_gap_cm-1": 83, "branch_groups": [{"branches": 6, "range_cm-1": [0, 303], "kinetic_energy_percent": {"Ru": 97}}, {"branches": 5, "range_cm-1": [386, 690], "kinetic_energy_percent": {"B": 96}}, {"branches": 1, "range_cm-1": [752, 857], "kinetic_energy_percent": {"B": 99}}], "zero_point_energy_meV_per_atom": 72.3, "vibrational_free_energy_meV_per_atom": {"50 K": 72, "100 K": 71, "200 K": 64, "298 K": 51, "600 K": -27, "1000 K": -184}, "vibrational_entropy_J_per_K_mol_atoms": {"50 K": 0.5, "100 K": 3.2, "200 K": 10.3, "298 K": 16.8, "600 K": 31.5, "1000 K": 43.5}, "isochoric_heat_capacity_J_per_K_mol_atoms": {"50 K": 1.6, "100 K": 6.6, "200 K": 14.2, "298 K": 18.4, "600 K": 22.9, "1000 K": 24.2}, "isochoric_specific_heat_at_298_K_J_per_g_K": 0.329, "mean_on_site_force_constant_N_per_m": {"Ru": 326, "B": 208}, "rms_displacement_along_one_axis_at_298_K_Å": {"Ru": 0.048, "B": 0.066}, "rms_displacement_along_one_axis_at_0_K_Å": {"Ru": 0.029, "B": 0.055}, "rms_displacement_by_axis_at_298_K_Å": {"Ru": {"a": 0.052, "b": 0.048, "c": 0.045}, "B": {"a": 0.073, "b": 0.061, "c": 0.065}}}, "structure": {"cell": {"a": 2.915, "b": 4.934, "c": 5.702}, "sites": [["Ru", "4i", 0, 0, 0.2527], ["B", "4g", 0, 0.3168, 0]], "relaxed_in": "r²SCAN", "starting_structure": "a calculated one from the Alexandria database"}, "ground_state": {"method": "r²SCAN", "program": "dft", "energy_above_hull_meV_per_atom": 0, "magnetic_order": "none"}, "notes_on_the_results": {"notes": ["The zone's boundary is listed only where a wave doubles the cell. The softest mode there has 90% of its kinetic energy on Ru and 10% on B, and moves the atoms mostly along a."]}, "run_times": {"this_property": ["r²SCAN single point, 45 runs: from 8 s (4 atoms, 3,840 k-points) to 1.9 min (16 atoms, 960 k-points) on 16 vCPUs, summing to 35 min.", "phonopy, phonon spectrum and thermal properties from given force constants (4 atoms): 1 s on 4 vCPUs (AMD EPYC).", "phonopy, phonon density of states from given force constants (4 atoms): 2 s on 4 vCPUs (AMD EPYC).", "phonopy, phonon dispersion from given force constants (4 atoms): 2 s on 4 vCPUs (AMD EPYC).", "Together these used 9.2 vCPU-hours."]}}